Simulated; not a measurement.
{"formula": "Ag2MgSnTe4", "space_group": "I-42m", "property": "piezoelectric response", "method": {"name": "r²SCAN+rVV10, from the Berry phases and stresses of strained cells, the Born charges and the vibrations at Γ, at 0 K, with the response to a field in r²SCAN", "program": "dft", "known_error": "In our tests of r²SCAN on three crystals like wurtzite, d₃₃ was 2 to 20% from the measured one, and a soft crystal's coefficients, or those whose electrons' and atoms' parts largely cancel, can be much further off."}, "notes": ["The coefficients are the independent ones of one domain, in Voigt's notation, with x along a and y in the plane of a and b. e is for a held strain, and d for a free crystal.", "The remaining notes are on the crystal's structure and ground state.", "The ground state's two gaps alone don't show whether spin–orbit coupling has inverted the bands.", "r²SCAN+rVV10 puts Cu's and Ag's filled d levels too high, so such a compound's gap is typically 0.6 to 1.1 eV too narrow, and can close.", "With spin–orbit coupling a gap in r²SCAN+rVV10 is usually too narrow, unless the bands are inverted, so it needn't be nearer the real one than the gap without."], "caution": "Some of these results are doubtful; see the notes after them.", "values": {"largest_longitudinal_e_C_per_m2": 0.11, "largest_longitudinal_d_pC_per_N": 3.2, "largest_shear_d_pC_per_N": 5.8, "size_of_hydrostatic_d_pC_per_N": 0.0, "largest_longitudinal_g_mV_m_per_N": 31.5, "largest_thickness_coupling_k2_percent": 0.2, "largest_shear_thickness_coupling_k2_percent": 0.5, "largest_clamped_film_e31f_C_per_m2": 0.11, "largest_harvesting_figure_GPa": 0.1, "e_C_per_m2": {"e14": -0.09, "e36": -0.1}, "d_pC_per_N": {"d14": -5.4, "d36": -5.8}, "elastic_constants_GPa": {"C11": 52.0, "C12": 39.0, "C13": 37.8, "C33": 53.7, "C44": 17.0, "C66": 18.0}}, "structure": {"cell": {"a": 6.396, "c": 12.93}, "sites": [["Ag", "4d", 0, 0.5, 0.25], ["Mg", "2a", 0, 0, 0], ["Sn", "2b", 0, 0, 0.5], ["Te", "8i", 0.2478, 0.2478, 0.3726]], "relaxed_in": "r²SCAN+rVV10", "starting_structure": "a calculated one, made by putting other elements into a structure from the Materials Project or the Crystallography Open Database and relaxing it with the learned potential PET-OMat"}, "ground_state": {"method": "r²SCAN+rVV10", "program": "dft", "energy_above_hull_meV_per_atom": 42, "magnetic_order": "none"}, "notes_on_the_results": {"notes": ["The longitudinal e is largest in size along (x, y, z) = (0.58, 0.58, 0.58), at −0.11 C/m². Of that, +0.57 comes from the electrons with the atoms held, and −0.68 from the atoms' shifts.", "A plate's most nearly longitudinal thickness vibration has a coupling k² of up to 0.2%, with the plate's normal along (x, y, z) = (0.58, 0.58, 0.58). Along it, the static permittivity with the cell held is 11.5, and the stiffness against stretching is 66 GPa. A shear thickness vibration's k² is up to 0.5%, with the normal along (x, y, z) = (0.70, 0.00, 0.71). Its motion is along (x, y, z) = (0.00, 1.00, 0.00), with an e of 0.10 C/m² in size and a stiffness at zero field of 17.5 GPa. The static permittivity along that normal is 11.5.", "In a film that its substrate holds in the plane, the transverse coefficient e₃₁,f, which is the charge on its faces for a stretch in the plane, is up to 0.11 C/m² in size, with the film's normal along (x, y, z) = (0.57, 0.57, 0.59). With that normal, e₃₁,f is +0.11 C/m² for any stretch in the plane. Of the +0.11, −0.53 comes from the electrons with the atoms held, and +0.64 from the atoms' shifts. The harvesting figure e₃₁,f²/ε is up to 0.1 GPa, with the normal along (x, y, z) = (0.57, 0.57, 0.59), where the film's relative permittivity is 11.5.", "In size, the largest longitudinal d is 3.2 pC/N, along (x, y, z) = (0.58, 0.58, 0.58). The largest voltage coefficient g of a plate with electrodes on its faces, which is d over the free crystal's permittivity, both along its normal, is 31.5 mV m/N, along (x, y, z) = (0.58, 0.58, 0.57). The largest shear coefficient of any cut is 5.8 pC/N in size, with the field along c, and the shear in the plane normal to the field. The crystal isn't polar, so an equal pressure on all sides gives no polarisation.", "The electrons' and the atoms' parts largely cancel, so e and the figures that follow from it are rough.", "Spin–orbit coupling may invert the bands, and these values, which leave it out, could then be far off.", "The remaining notes are on the crystal's structure and ground state.", "Another structure of this formula, one from Alexandria in space group I-4, lies 8 meV per atom below the crystal."]}, "run_times": {"this_property": ["r²SCAN+rVV10 finite-difference Γ-point phonons with their ground state (8 atoms, 147 k-points): 3.6 min on 16 vCPUs (Intel Xeon).", "r²SCAN DFPT permittivity and Born charges with their ground state (8 atoms, 147 k-points, further k-points of its own for the field's response): 4.0 min on 4 vCPUs (Intel Xeon Platinum 8375C).", "r²SCAN+rVV10 single point with Berry-phase polarisation (8 atoms, 7×7×7 k-mesh): 84 s on 4 vCPUs (AMD EPYC).", "r²SCAN+rVV10 single point with Berry-phase polarisation, 4 runs (8 atoms, 7×7×7 k-mesh): 60 s to 2.0 min each on 16 vCPUs (AMD EPYC), summing to 5.4 min.", "Together these used 2.8 vCPU-hours."]}}